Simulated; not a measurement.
{"material": "amorphous Si₄₀As₂₀Se₄₀", "family": "selector and phase-change alloys", "design": {"base": "As", "second": "Se", "second_percent": 40, "third": "Si", "third_percent": 40, "fourth": null, "fourth_percent": 0}, "nominal_atomic_percent": {"As": 20.0, "Se": 40.0, "Si": 40.0}, "method": "One cell of this glass, which learned potentials quenched from the melt and DFT then relaxed. One cell's values scatter about the glass's. The melts were cooled under a load, which was chosen to bring six trial glasses near their measured densities. So fast a quench leaves more disorder than a real glass has, and the composition may really crystallise or unmix. VASP then calculated the cells in r²SCAN+rVV10 at one k-point, without spin. A cell counts as relaxed if no force is over 0.15 eV/Å. A learned potential proposes how the ions follow a strain or a field, and directions in which it slides are pinned. That can leave one cell's modulus a fifth too high. The moduli are Voigt's averages, an upper bound. Neighbours are counted within 0.4 Å of the sum of their covalent radii but not across four-membered rings, and their means are over the atoms. The mean bond length averages each kind of bond's median. The formation energy is from the elements' crystals and molecules, whose runs had their own cutoff and k-meshes, with no correction. The electrons' responses are plain r²SCAN's. The spectrum is of independent electrons on a finer mesh, with the empty bands raised by HSE06's shift. Tauc's line is fitted where α is 100,000 to 400,000 per cm. The index is at 1550 nm, from that spectrum alone. The index leaves out the defects' absorption, below the Tauc gap or under 0.25 eV in r²SCAN. A nearly gapless cell's index can be a fifth from the others'.", "check_against_measurements": {"summary": "Against measurements on chalcogenide films and glasses, this method's mean error, and its root-mean-square error in a change, were: density 3% low and 4% (32 cases, and 1 with no value); Young's modulus 14% low and 20% (32 cases); index 7% high and 11% (18 cases); dielectric constant κ 4% high and 24% (8 cases, and 2 with no value); Tauc gap 22% low and 29% (27 cases). Over amorphous materials of all sorts, they were 1% high and 2% for 50 bond lengths, and 1% high and 13% for 53 coordination numbers. Between like materials the Tauc gap did no better than predicting no change. There were too few cases to judge dielectric constant κ. No formation energy or thermal conductivity was compared.", "properties": {"density": {"bar": "met", "least_change_taken_as_resolved": "10%"}, "Young's modulus": {"bar": "missed, with an error in a change of 20%, against a bar of 13% and 44% for predicting no change", "least_change_taken_as_resolved": "22%"}, "refractive index": {"bar": "missed, with an error in a change of 11%, against a bar of 3.5% and 22% for predicting no change", "least_change_taken_as_resolved": "13%"}, "mean bond length": {"bar": "missed, with an error in a change of 2.7% among films, against a bar of 2% and 22% for predicting no change", "least_change_taken_as_resolved": "4%"}, "mean coordination number": {"bar": "missed, with an error in a change of 13% (15% among films), against a bar of 10% and 69% for predicting no change", "least_change_taken_as_resolved": "17%"}}, "failed": {"Tauc gap, between like materials": "an error in a change of 29%, against a bar of 9% and 24% for predicting no change"}}, "atoms_in_the_cell": {"As": 20, "Se": 40, "Si": 40}, "density_g_per_cm3": 3.404, "youngs_modulus_gpa": 28.608, "mean_coordination": 3.0, "mean_bond_length_angstrom": 2.346, "formation_energy_ev_per_atom": -0.187, "static_dielectric_constant": 8.185, "refractive_index": 2.587, "tauc_gap_ev": 2.001, "bulk_modulus_gpa": 20.131, "shear_modulus_gpa": 11.324, "electronic_dielectric_constant": 6.566, "hse06_gap_between_levels_at_gamma_ev": 1.171, "failures": [], "structure_from_the_learned_potential": {"cubic_cell_side_angstrom": 14.077, "positions_angstrom": {"As": [[5.31, 12.663, 10.053], [1.033, 6.49, 8.687], [4.062, 13.317, 7.967], [5.135, 3.93, 5.457], [0.774, 9.811, 7.25], [8.716, 3.353, 9.135], [3.194, 2.121, 1.328], [6.31, 12.932, 4.911], [6.286, 2.145, 4.226], [9.312, 1.279, 13.786], [11.348, 5.456, 8.089], [13.38, 7.856, 7.622], [8.127, 1.37, 10.543], [9.012, 13.939, 8.862], [14.001, 7.171, 10.78], [5.311, 9.275, 3.767], [14.044, 3.217, 10.081], [9.256, 11.777, 6.288], [7.811, 11.055, 4.467], [8.91, 2.717, 6.737]], "Se": [[1.13, 11.593, 10.453], [0.008, 11.525, 0.063], [14.05, 8.6, 3.712], [7.748, 6.298, 5.154], [10.713, 8.405, 5.531], [9.367, 0.251, 3.577], [3.655, 5.91, 11.332], [4.461, 13.093, 13.505], [4.886, 4.662, 0.226], [9.712, 3.528, 2.598], [7.058, 5.017, 8.754], [0.784, 3.957, 6.565], [0.737, 4.321, 2.962], [2.972, 6.796, 1.883], [7.855, 4.338, 12.235], [12.419, 1.11, 1.115], [11.201, 11.123, 3.032], [2.079, 8.807, 13.179], [12.28, 13.189, 11.39], [12.481, 1.822, 4.786], [5.484, 8.907, 10.892], [8.48, 11.08, 11.277], [11.758, 10.575, 8.877], [5.53, 1.257, 7.709], [1.301, 0.703, 12.592], [5.727, 9.859, 7.149], [7.82, 6.744, 1.141], [11.942, 2.087, 9.836], [2.637, 1.586, 4.886], [11.211, 4.769, 12.123], [4.614, 2.375, 11.375], [9.496, 12.996, 13.508], [8.588, 8.534, 8.602], [6.935, 10.172, 0.347], [2.809, 7.134, 5.676], [13.415, 13.292, 7.514], [11.885, 5.488, 4.593], [8.999, 7.648, 12.008], [0.323, 12.879, 3.492], [0.667, 5.121, 13.512]], "Si": [[9.15, 12.15, 2.896], [5.159, 7.243, 12.487], [10.929, 4.134, 9.907], [4.944, 13.168, 2.959], [5.805, 5.694, 4.033], [5.862, 0.932, 10.079], [3.939, 8.164, 0.273], [4.131, 7.277, 3.814], [4.917, 9.91, 1.504], [7.228, 4.475, 6.485], [13.566, 4.733, 8.316], [7.912, 12.186, 0.9], [10.275, 1.441, 1.848], [0.273, 12.763, 12.233], [2.594, 0.099, 0.297], [13.177, 12.211, 9.543], [13.643, 0.925, 3.032], [6.47, 5.057, 1.875], [11.132, 10.622, 5.312], [1.672, 9.083, 5.202], [4.253, 1.256, 3.3], [7.591, 12.129, 9.46], [7.472, 3.04, 2.322], [1.503, 2.193, 2.97], [12.821, 7.466, 5.31], [6.094, 3.118, 13.041], [13.509, 3.901, 4.771], [3.407, 10.561, 4.511], [7.843, 10.52, 7.786], [4.739, 11.702, 6.207], [1.716, 6.754, 12.239], [13.434, 5.008, 11.616], [3.401, 11.497, 2.37], [7.745, 0.559, 6.869], [1.463, 12.523, 1.522], [7.752, 9.001, 10.689], [7.329, 6.45, 12.998], [6.098, 13.646, 0.992], [7.09, 1.628, 0.495], [12.873, 11.124, 6.905]]}}, "structure_relaxed_by_dft": {"cubic_cell_side_angstrom": 14.128, "positions_angstrom": {"As": [[5.325, 12.715, 10.021], [1.058, 6.535, 8.742], [4.077, 13.366, 7.935], [5.181, 3.872, 5.482], [0.791, 9.88, 7.226], [8.735, 3.457, 9.254], [3.171, 2.08, 1.328], [6.376, 12.957, 4.836], [6.324, 2.093, 4.209], [9.363, 1.302, 13.848], [11.454, 5.529, 8.216], [13.462, 7.918, 7.649], [8.21, 1.381, 10.606], [9.053, 14.017, 8.868], [14.033, 7.226, 10.806], [5.357, 9.28, 3.749], [14.054, 3.27, 10.224], [9.329, 11.806, 6.244], [7.865, 11.034, 4.425], [8.966, 2.788, 6.863]], "Se": [[1.095, 11.626, 10.458], [0.001, 11.547, 0.028], [14.12, 8.573, 3.723], [7.734, 6.295, 5.253], [10.765, 8.395, 5.536], [9.489, 0.188, 3.627], [3.616, 5.913, 11.451], [4.504, 13.155, 13.51], [4.886, 4.66, 0.291], [9.731, 3.508, 2.593], [6.963, 5.01, 8.815], [0.815, 3.936, 6.649], [0.806, 4.308, 3.049], [2.962, 6.874, 1.896], [7.897, 4.362, 12.37], [12.464, 1.1, 1.13], [11.228, 11.082, 2.992], [2.11, 8.883, 13.239], [12.306, 13.245, 11.391], [12.56, 1.801, 4.813], [5.472, 8.827, 10.837], [8.429, 11.129, 11.254], [11.799, 10.597, 8.852], [5.508, 1.327, 7.815], [1.312, 0.672, 12.612], [5.801, 9.909, 7.107], [7.801, 6.79, 1.167], [11.926, 2.162, 9.995], [2.677, 1.51, 4.894], [11.228, 4.883, 12.245], [4.672, 2.415, 11.447], [9.456, 13.062, 13.437], [8.633, 8.578, 8.609], [6.928, 10.258, 0.299], [2.872, 7.192, 5.7], [13.423, 13.334, 7.506], [11.955, 5.456, 4.684], [8.954, 7.718, 12.082], [0.358, 12.912, 3.475], [0.588, 5.28, 13.621]], "Si": [[9.198, 12.166, 2.868], [5.144, 7.273, 12.531], [10.961, 4.233, 10.025], [4.982, 13.192, 2.92], [5.82, 5.671, 4.088], [5.93, 0.953, 10.142], [3.958, 8.205, 0.276], [4.169, 7.283, 3.824], [4.946, 9.958, 1.498], [7.231, 4.445, 6.568], [13.646, 4.753, 8.399], [7.953, 12.256, 0.864], [10.315, 1.399, 1.877], [0.248, 12.796, 12.249], [2.599, 0.057, 0.265], [13.193, 12.256, 9.537], [13.698, 0.914, 3.04], [6.494, 5.068, 1.917], [11.178, 10.618, 5.287], [1.694, 9.122, 5.191], [4.275, 1.215, 3.28], [7.603, 12.209, 9.416], [7.497, 3.024, 2.335], [1.517, 2.163, 3.005], [12.883, 7.464, 5.35], [6.109, 3.14, 13.13], [13.6, 3.89, 4.847], [3.453, 10.568, 4.489], [7.919, 10.568, 7.761], [4.789, 11.753, 6.165], [1.682, 6.836, 12.302], [13.437, 5.099, 11.705], [3.418, 11.541, 2.351], [7.751, 0.69, 6.928], [1.463, 12.542, 1.48], [7.738, 9.028, 10.68], [7.307, 6.477, 13.07], [6.122, 13.706, 0.959], [7.132, 1.626, 0.489], [12.916, 11.154, 6.874]]}}, "run_times": ["melt and quench on a learned NEP in LAMMPS, and an anneal on PET-MAD-S 1.6, 6 runs (100 atoms): 1,420 to 1,557 s each on 4 vCPUs (AMD EPYC).", "r²SCAN+rVV10 relaxation in VASP, 6 runs (100 atoms): 250 to 1,049 s each on 16 vCPUs (AMD EPYC, Intel Xeon).", "r²SCAN response to a field in VASP, 4 runs (100 atoms): 1,556 to 4,089 s each on 16 vCPUs (AMD EPYC, Intel Xeon).", "r²SCAN+rVV10 force constants in VASP, 4 runs (100 atoms): 486 to 772 s each on 16 vCPUs (AMD EPYC).", "r²SCAN+rVV10 elastic constants in VASP, 6 runs (100 atoms): 947 to 1,293 s each on 16 vCPUs (AMD EPYC).", "HSE06 levels in VASP, 4 runs (100 atoms): 107 to 353 s each on 16 vCPUs (AMD EPYC, Intel Xeon).", "r²SCAN optical spectrum in VASP, 4 runs (100 atoms): 385 to 647 s each on 16 vCPUs (AMD EPYC)."]}